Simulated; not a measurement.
{"title": "Infrared bands before and after a step. Later ligand exchange, on amorphous SiO₂ with 4.1 OH per nm²: first Hf(NEtMe)₄ binds at O–H and loses NEtMe as HNEtMe; then the grafted group loses NEtMe as HNEtMe to another O–H; and in this step the grafted group loses NEtMe as HNEtMe to another O–H", "sort": "later ligand exchange", "process": "Steps of this sort occur in a precursor's half-cycle of atomic layer deposition. These molecules and this surface are one of many combinations that were calculated for comparison, and need not be a working process.", "equation": "O–H* + (O)₂Hf(NEtMe)₂* → (O)₃Hf(NEtMe)* + HNEtMe", "notation": "A star marks what is bound to the surface. The atoms before a grafted atom count the surface's hydrogens that its ligands have taken, and it may be bonded to more. NEtMe is ethylmethylamido.", "surface": "amorphous SiO₂ with 4.1 OH per nm², carrying the product of O–H* + Hf(NEtMe)₄ → O–Hf(NEtMe)₃* + HNEtMe, and then of O–H* + O–Hf(NEtMe)₃* → (O)₂Hf(NEtMe)₂* + HNEtMe. Its Hf atom is bonded to two O of the face's own", "molecules": ["Hf(NEtMe)₄, tetrakis(ethylmethylamido)hafnium (TEMAH)", "HNEtMe, ethylmethylamine"], "series": [{"series": "on several surfaces: first Hf(NEtMe)₄ binds at X–H and loses NEtMe as HNEtMe; then the grafted group loses NEtMe as HNEtMe to another X–H; and in this step the grafted group loses NEtMe as HNEtMe to another X–H", "what_changes": "the surface", "here": "amorphous SiO₂ with 4.1 OH per nm²"}, {"series": "on amorphous SiO₂ with 4.1 OH per nm²: first M(NEtMe)₄ binds at O–H and loses NEtMe as HNEtMe; then the grafted group loses NEtMe as HNEtMe to another O–H; and in this step the grafted group loses NEtMe as HNEtMe to another O–H", "what_changes": "the central atom M", "here": "Hf"}, {"series": "on amorphous SiO₂ with 4.1 OH per nm²: first HfL₄ binds at O–H and loses L as HL; then the grafted group loses L as HL to another O–H; and in this step the grafted group loses L as HL to another O–H", "what_changes": "the ligand L", "here": "NEtMe"}, {"series": "on amorphous SiO₂ with 4.1 OH per nm²: Hf(NEtMe)₄ loses one NEtMe after another, the first as it arrives from the gas", "what_changes": "the number of ligands already lost", "here": 2}], "method": {"structures": "The slab was cut from a glass that the learned potential PET-MAD-S 1.6 quenched from the melt, and that r²SCAN+rVV10 relaxed to zero stress. Its lower part is held, and the cut bonds there are capped with H or OH. That potential chose which silanols to condense, and annealed the top, and r²SCAN+rVV10 then chose among several forms. This is one patch of 1.5 nm² of one glass, whose sites differ from each other and from other patches'. It has strained small rings, and hollows about 5 Å deep. The first exchange was kept to silanols with another Si's within 3.2 Å, so that a second is in reach. A learned potential (or in a few steps a rule) proposed the step's product, and r²SCAN+rVV10 in our DFT code relaxed it and the surface before the step. Lower forms may exist. The periodic cell is 12.05 by 12.04 Å at 91°, with about 10 Å of vacuum along z. For this record each method relaxed all but the 34 held atoms again, in that same cell, by our quasi-Newton optimiser on VASP's forces, to 0.015 eV/Å unless a doubt says otherwise.", "dft": "Plane-wave PAW DFT in VASP 6.6.1, with a cutoff of 520 eV, the Γ point alone, Gaussian smearing of 0.01 eV, a dipole correction, and no spin unless a note says so. A value is r²SCAN+rVV10's unless it names another method.", "vibrations": "Each method's force constants are from central differences of its forces, at ±0.03 Å, or ±0.015 Å for an H on C, N, O, F or another H. Only the atoms whose positions are listed move: the added and the reacting groups, some other groups whose bond to H the step stretches, shortens or turns, and some of the atoms that hold them. The others are held in place, and atoms that a translation of the slab relates share their constants.", "bands": "A band gathers nearby modes with one assignment, and gives their summed intensity and their mean wavenumber, weighted by the intensities of r²SCAN+rVV10's modes. Another method's modes, and those with every moving H replaced by D, are matched by overlap, and left out where that is poor. Modes under 300 cm⁻¹ aren't given, nor the slab's own, nor most that are dark because like groups move out of phase. A band's coupling is the kinetic energy that the held neighbours would have as free masses, as a share of its own. It's stated from 4%, where the band is less sure, and the band is left out from 8%, or from 30% for a ligand's own motion. Some that are given still lie among the slab's own phonons, and would mix with them.", "assignments": "Our code makes the assignments, by each bond's share of the potential energy and the bends' kinetic energies. Shares are rough for bends, and for bonds in a ring or a bridge, so a name with a share under half is unsure too. “On” lists a group's bonded neighbours, and a dash says nothing of a bond's order. Symmetric and antisymmetric compare a bridge's bonds to like atoms, and otherwise the like bonds of the atom that is named first. A skeletal bend changes the directions of the named atom's bonds to heavy atoms. Its share is scaled down above 1100 cm⁻¹, where such motion is mostly recoil. A group is called hydrogen-bonded if its H points towards a C, N, O or F within 2.2 Å, and weakly so within 2.6 Å. Those limits are 2.3 and 2.9 Å for a heavier chalcogen or halogen, and 1.8 and 2.05 Å for a hydride. A force constant is the Cartesian one between the bond's two atoms, along the bond, and not a valence one.", "intensities": "An intensity is the usual double-harmonic one, per mole of cells, for only the named directions of the field. The normal one is from the slope of the whole cell's dipole, so it includes the slab's screening, and is that for a field in the vacuum. That slope is found from the forces in fields of ±0.1 V/Å in PBEsol, and otherwise from the displacements. The in-plane one sums both directions, from PBEsol's Born charges by perturbation theory, with no dipole correction. These are rough on so few k-points, and what their sum misses zero by is taken off the slab's own heavy atoms. ", "anharmonicity": "“With anharmonicity” is an estimate for stretches of H, which takes each bond as a Morse oscillator whose exponent is from DFT's forces at ±0.06 Å, with one exponent for all of a carbon's H. It's rough for hydrogen-bonded groups."}, "known_errors": ["Against 27 measured bands of groups on oxides and nitrides, mostly as powders or films, r²SCAN+rVV10's wavenumbers (with anharmonicity for stretches of H, and otherwise harmonic) are a median 1.5% off, or 27 cm⁻¹, with 11 too high. 25 are within 6%, and the worst is 9% off. Of 24 differences of 20 cm⁻¹ or more between like bands, 19 have the right sign, and their median error is 60%. 2 more measured bands couldn't be matched with a calculated one. 1 hadn't finished, and couldn't turn the verdict. That missed our marks, which were a median of 2.5%, nine in ten within 6%, four signs in five, and differences to 50%.", "Intensities weren't checked on surfaces. In 21 measured bands of 8 small gases, r²SCAN+rVV10's are a median 18% off, and lie between 0.7 and 1.6 times the measured ones, which are themselves unsure by 10 to 20%.", "The former's intensities of over 10 km/mol changed by a median of under 1% (at most 87%).", "The former's intensities of over 10 km/mol changed by a median 3% (at most 25%).", "Wavenumbers are unscaled, and are for this one structure at rest, with its periodic images moving in phase. Overtones, Fermi resonances, line widths, temperature, other conformers and sites, and coupling to groups that are held are all left out."], "before_the_step": {"moving_atoms": "HfSi₄C₆H₁₉N₂O₅", "modes_given": "65 of 111", "bands": [{"assignment": "O–H stretch of hydrogen-bonded OH on Si", "at": "O93", "modes": 1, "harmonic_per_cm": {"r²SCAN+rVV10": 3639, "rev-vdW-DF2": 3480, "PBEsol": 3426}, "with_anharmonicity_per_cm": 3424, "harmonic_with_D_per_cm": 2654, "bond_Å": {"r²SCAN+rVV10": 0.97, "rev-vdW-DF2": 0.982, "PBEsol": 0.986}, "force_constant_eV_per_Å2": 46.0, "hydrogen_bond": "1.98 Å from H to O"}, {"assignment": "O–H stretch of hydrogen-bonded OH on Si", "at": "O95", "modes": 1, "harmonic_per_cm": {"r²SCAN+rVV10": 3601, "rev-vdW-DF2": 3442, "PBEsol": 3346}, "with_anharmonicity_per_cm": 3384, "harmonic_with_D_per_cm": 2621, "bond_Å": {"r²SCAN+rVV10": 0.972, "rev-vdW-DF2": 0.985, "PBEsol": 0.992}, "force_constant_eV_per_Å2": 44.4, "hydrogen_bond": "2.00 Å from H to O"}, {"assignment": "O–H stretch of hydrogen-bonded OH on Si", "at": "O97", "modes": 1, "harmonic_per_cm": {"r²SCAN+rVV10": 3427, "rev-vdW-DF2": 3278, "PBEsol": 3142}, "with_anharmonicity_per_cm": 3178, "harmonic_with_D_per_cm": 2497, "normal_intensity_km_per_mol": {"r²SCAN+rVV10": 0.0, "rev-vdW-DF2": 0.2, "PBEsol": 0.1}, "bond_Å": {"r²SCAN+rVV10": 0.979, "rev-vdW-DF2": 0.992, "PBEsol": 1.001}, "force_constant_eV_per_Å2": 40.5, "hydrogen_bond": "1.68 Å from H to O"}, {"assignment": "antisymmetric C–H stretch of CH₃ on N", "at": "C116", "modes": 1, "harmonic_per_cm": {"r²SCAN+rVV10": 3111, "rev-vdW-DF2": 3032, "PBEsol": 3033}, "with_anharmonicity_per_cm": 2975, "harmonic_with_D_per_cm": 2301, "normal_intensity_km_per_mol": {"r²SCAN+rVV10": 3.2, "rev-vdW-DF2": 1.7, "PBEsol": 3.9}, "in_plane_intensity_km_per_mol": {"PBEsol": 25}, "bond_Å": {"r²SCAN+rVV10": 1.091, "rev-vdW-DF2": 1.099, "PBEsol": 1.102}, "force_constant_eV_per_Å2": 30.2}, {"assignment": "antisymmetric C–H stretch of CH₃ on C", "at": "C101 C113", "modes": 4, "harmonic_per_cm": {"r²SCAN+rVV10": 3100, "rev-vdW-DF2": 3014, "PBEsol": 3029}, "range_per_cm": [3073, 3117], "by_field_per_cm": {"normal": 3108, "in_plane": 3099}, "with_anharmonicity_per_cm": 2972, "harmonic_with_D_per_cm": 2294, "normal_intensity_km_per_mol": {"r²SCAN+rVV10": 8.5, "rev-vdW-DF2": 9.0, "PBEsol": 3.8}, "in_plane_intensity_km_per_mol": {"PBEsol": 28}, "bond_Å": {"r²SCAN+rVV10": 1.093, "rev-vdW-DF2": 1.102, "PBEsol": 1.103}, "force_constant_eV_per_Å2": 30.0}, {"assignment": "antisymmetric C–H stretch of CH₃ on N", "at": "C104", "modes": 2, "harmonic_per_cm": {"r²SCAN+rVV10": 3043, "rev-vdW-DF2": 2964, "PBEsol": 2972}, "range_per_cm": [3032, 3052], "by_field_per_cm": {"normal": 3033, "in_plane": 3050}, "with_anharmonicity_per_cm": 2910, "harmonic_with_D_per_cm": 2256, "normal_intensity_km_per_mol": {"r²SCAN+rVV10": 19, "rev-vdW-DF2": 4.1, "PBEsol": 15}, "in_plane_intensity_km_per_mol": {"PBEsol": 30}, "bond_Å": {"r²SCAN+rVV10": 1.097, "rev-vdW-DF2": 1.106, "PBEsol": 1.108}, "force_constant_eV_per_Å2": 28.6}, {"assignment": "antisymmetric C–H stretch of CH₂ on C and N", "at": "C102", "modes": 1, "harmonic_per_cm": {"r²SCAN+rVV10": 3031, "rev-vdW-DF2": 2949, "PBEsol": 2966}, "with_anharmonicity_per_cm": 2897, "harmonic_with_D_per_cm": 2248, "normal_intensity_km_per_mol": {"r²SCAN+rVV10": 0.7, "rev-vdW-DF2": 1.2, "PBEsol": 0.7}, "in_plane_intensity_km_per_mol": {"PBEsol": 17}, "bond_Å": {"r²SCAN+rVV10": 1.097, "rev-vdW-DF2": 1.106, "PBEsol": 1.107}, "force_constant_eV_per_Å2": 28.6}, {"assignment": "symmetric C–H stretch of CH₃ on C", "at": "C101 C113", "modes": 2, "harmonic_per_cm": {"r²SCAN+rVV10": 3001, "rev-vdW-DF2": 2926, "PBEsol": 2931}, "range_per_cm": [2995, 3026], "with_anharmonicity_per_cm": 2873, "harmonic_with_D_per_cm": 2161, "normal_intensity_km_per_mol": {"r²SCAN+rVV10": 15, "rev-vdW-DF2": 26, "PBEsol": 10}, "in_plane_intensity_km_per_mol": {"PBEsol": 1.3}, "bond_Å": {"r²SCAN+rVV10": 1.095, "rev-vdW-DF2": 1.103, "PBEsol": 1.105}, "force_constant_eV_per_Å2": 29.4}, {"assignment": "antisymmetric C–H stretch of CH₃ on N", "at": "C116", "modes": 1, "harmonic_per_cm": {"r²SCAN+rVV10": 2991, "rev-vdW-DF2": 2904, "PBEsol": 2917}, "with_anharmonicity_per_cm": 2854, "harmonic_with_D_per_cm": 2216, "normal_intensity_km_per_mol": {"r²SCAN+rVV10": 1.9, "rev-vdW-DF2": 2.4, "PBEsol": 0.9}, "in_plane_intensity_km_per_mol": {"PBEsol": 31}, "bond_Å": {"r²SCAN+rVV10": 1.1, "rev-vdW-DF2": 1.109, "PBEsol": 1.111}, "force_constant_eV_per_Å2": 27.6}, {"assignment": "antisymmetric C–H stretch of CH₂ on C and N", "at": "C114", "modes": 1, "harmonic_per_cm": {"r²SCAN+rVV10": 2964, "rev-vdW-DF2": 2875, "PBEsol": 2885}, "with_anharmonicity_per_cm": 2826, "harmonic_with_D_per_cm": 2198, "normal_intensity_km_per_mol": {"r²SCAN+rVV10": 7.3, "rev-vdW-DF2": 18, "PBEsol": 2.2}, "in_plane_intensity_km_per_mol": {"PBEsol": 50}, "bond_Å": {"r²SCAN+rVV10": 1.102, "rev-vdW-DF2": 1.111, "PBEsol": 1.113}, "force_constant_eV_per_Å2": 27.2}, {"assignment": "symmetric C–H stretch of CH₃ on N", "at": "C104 C116", "modes": 2, "harmonic_per_cm": {"r²SCAN+rVV10": 2956, "rev-vdW-DF2": 2875, "PBEsol": 2882}, "range_per_cm": [2950, 2971], "by_field_per_cm": {"normal": 2950, "in_plane": 2966}, "with_anharmonicity_per_cm": 2820, "harmonic_with_D_per_cm": 2123, "normal_intensity_km_per_mol": {"r²SCAN+rVV10": 100, "rev-vdW-DF2": 81, "PBEsol": 95}, "in_plane_intensity_km_per_mol": {"PBEsol": 74}, "bond_Å": {"r²SCAN+rVV10": 1.099, "rev-vdW-DF2": 1.108, "PBEsol": 1.11}, "force_constant_eV_per_Å2": 28.1}, {"assignment": "symmetric C–H stretch of CH₂ on C and N", "at": "C102 C114", "modes": 2, "harmonic_per_cm": {"r²SCAN+rVV10": 2956, "rev-vdW-DF2": 2873, "PBEsol": 2883}, "range_per_cm": [2940, 2973], "by_field_per_cm": {"normal": 2951, "in_plane": 2960}, "with_anharmonicity_per_cm": 2820, "harmonic_with_D_per_cm": 2150, "normal_intensity_km_per_mol": {"r²SCAN+rVV10": 50, "rev-vdW-DF2": 53, "PBEsol": 52}, "in_plane_intensity_km_per_mol": {"PBEsol": 46}, "bond_Å": {"r²SCAN+rVV10": 1.101, "rev-vdW-DF2": 1.11, "PBEsol": 1.112}, "force_constant_eV_per_Å2": 27.5}, {"assignment": "scissor of CH₂ on C and N", "at": "C114", "share_percent": 44, "mixed_with": "antisymmetric deformation of CH₃ on C (34%)", "modes": 1, "harmonic_per_cm": {"r²SCAN+rVV10": 1506, "rev-vdW-DF2": 1461, "PBEsol": 1439}, "normal_intensity_km_per_mol": {"r²SCAN+rVV10": 0.4, "rev-vdW-DF2": 0.2, "PBEsol": 1.5}, "in_plane_intensity_km_per_mol": {"PBEsol": 1.4}}, {"assignment": "antisymmetric deformation of CH₃ on C", "at": "C101 C113", "share_percent": 71, "modes": 3, "harmonic_per_cm": {"r²SCAN+rVV10": 1485, "rev-vdW-DF2": 1442, "PBEsol": 1418}, "range_per_cm": [1481, 1493], "harmonic_with_D_per_cm": 1066, "in_plane_intensity_km_per_mol": {"PBEsol": 25}}, {"assignment": "antisymmetric deformation of CH₃ on N", "at": "C104 C116", "share_percent": 61, "mixed_with": "antisymmetric deformation of CH₃ on C (20%); scissor of CH₂ on C and N (15%)", "modes": 5, "harmonic_per_cm": {"r²SCAN+rVV10": 1485, "rev-vdW-DF2": 1440, "PBEsol": 1417}, "range_per_cm": [1460, 1501], "by_field_per_cm": {"normal": 1472, "in_plane": 1487}, "harmonic_with_D_per_cm": 1066, "in_plane_intensity_km_per_mol": {"PBEsol": 59}}, {"assignment": "scissor of CH₂ on C and N", "at": "C102", "share_percent": 41, "mixed_with": "antisymmetric deformation of CH₃ on C (31%); antisymmetric deformation of CH₃ on N (26%)", "modes": 1, "harmonic_per_cm": {"r²SCAN+rVV10": 1465, "rev-vdW-DF2": 1422, "PBEsol": 1399}, "harmonic_with_D_per_cm": 1055, "normal_intensity_km_per_mol": {"r²SCAN+rVV10": 0.2, "rev-vdW-DF2": 0.5, "PBEsol": 0.3}, "in_plane_intensity_km_per_mol": {"PBEsol": 0.8}}, {"assignment": "umbrella of CH₃ on N", "at": "C104 C116", "modes": 2, "harmonic_per_cm": {"r²SCAN+rVV10": 1438, "rev-vdW-DF2": 1399, "PBEsol": 1374}, "range_per_cm": [1437, 1442], "normal_intensity_km_per_mol": {"r²SCAN+rVV10": 1.5, "rev-vdW-DF2": 1.2, "PBEsol": 1.0}, "in_plane_intensity_km_per_mol": {"PBEsol": 9.5}}, {"assignment": "umbrella of CH₃ on C", "at": "C101 C113", "share_percent": 74, "mixed_with": "wag of CH₂ on C and N (20%)", "modes": 2, "harmonic_per_cm": {"r²SCAN+rVV10": 1390, "rev-vdW-DF2": 1356, "PBEsol": 1331}, "range_per_cm": [1369, 1392], "normal_intensity_km_per_mol": {"r²SCAN+rVV10": 2.3, "rev-vdW-DF2": 2.4, "PBEsol": 0.7}, "in_plane_intensity_km_per_mol": {"PBEsol": 5.3}}, {"assignment": "wag of CH₂ on C and N", "at": "C102 C114", "share_percent": 55, "mixed_with": "umbrella of CH₃ on C (21%)", "modes": 2, "harmonic_per_cm": {"r²SCAN+rVV10": 1381, "rev-vdW-DF2": 1345, "PBEsol": 1326}, "range_per_cm": [1364, 1387], "normal_intensity_km_per_mol": {"r²SCAN+rVV10": 1.3, "rev-vdW-DF2": 0.9, "PBEsol": 3.3}, "in_plane_intensity_km_per_mol": {"PBEsol": 64}}, {"assignment": "twist of CH₂ on C and N", "at": "C102", "share_percent": 46, "mixed_with": "wag of CH₂ on C and N (22%)", "modes": 1, "harmonic_per_cm": {"r²SCAN+rVV10": 1333, "rev-vdW-DF2": 1294, "PBEsol": 1283}, "normal_intensity_km_per_mol": {"r²SCAN+rVV10": 0.6, "rev-vdW-DF2": 0.6, "PBEsol": 0.3}, "in_plane_intensity_km_per_mol": {"PBEsol": 6.5}}, {"assignment": "twist of CH₂ on C and N", "at": "C114", "share_percent": 72, "mixed_with": "rock of CH₃ on C (22%)", "modes": 1, "harmonic_per_cm": {"r²SCAN+rVV10": 1290, "rev-vdW-DF2": 1250, "PBEsol": 1229}, "normal_intensity_km_per_mol": {"r²SCAN+rVV10": 0.4, "rev-vdW-DF2": 0.4, "PBEsol": 0.8}, "in_plane_intensity_km_per_mol": {"PBEsol": 0.7}}, {"assignment": "rock of CH₃ on N", "at": "C104 C116", "share_percent": 33, "mixed_with": "rock of CH₃ on C (20%)", "modes": 2, "harmonic_per_cm": {"r²SCAN+rVV10": 1236, "rev-vdW-DF2": 1199, "PBEsol": 1197}, "range_per_cm": [1235, 1240], "normal_intensity_km_per_mol": {"r²SCAN+rVV10": 39, "rev-vdW-DF2": 38, "PBEsol": 41}, "in_plane_intensity_km_per_mol": {"PBEsol": 50}}, {"assignment": "rock of CH₂ on C and N", "at": "C114", "share_percent": 27, "mixed_with": "rock of CH₃ on C (21%); rock of CH₃ on N (18%)", "modes": 1, "harmonic_per_cm": {"r²SCAN+rVV10": 1165, "rev-vdW-DF2": 1133, "PBEsol": 1110}, "normal_intensity_km_per_mol": {"r²SCAN+rVV10": 0.0, "rev-vdW-DF2": 3.0, "PBEsol": 0.1}}, {"assignment": "N–C stretch of CH₂ on C and N", "at": "C102", "share_percent": 33, "mixed_with": "N–C stretch of CH₃ on N (24%)", "modes": 1, "harmonic_per_cm": {"r²SCAN+rVV10": 1161, "rev-vdW-DF2": 1131, "PBEsol": 1155}, "normal_intensity_km_per_mol": {"r²SCAN+rVV10": 0.6, "rev-vdW-DF2": 1.0, "PBEsol": 0.5}, "bond_Å": {"r²SCAN+rVV10": 1.463, "rev-vdW-DF2": 1.47, "PBEsol": 1.46}, "force_constant_eV_per_Å2": 17.7}, {"assignment": "N–C stretch of CH₃ on N", "at": "C116", "share_percent": 51, "mixed_with": "N–C stretch of CH₂ on C and N (23%)", "modes": 1, "harmonic_per_cm": {"r²SCAN+rVV10": 1151, "rev-vdW-DF2": 1118, "PBEsol": 1158}, "bond_Å": {"r²SCAN+rVV10": 1.451, "rev-vdW-DF2": 1.456, "PBEsol": 1.447}, "force_constant_eV_per_Å2": 20.4}, {"assignment": "bend of OH on Si", "at": "O95", "share_percent": 76, "modes": 1, "harmonic_per_cm": {"r²SCAN+rVV10": 1132, "rev-vdW-DF2": 1126, "PBEsol": 1165}}, {"assignment": "rock of CH₃ on N", "at": "C104 C116", "share_percent": 48, "mixed_with": "rock of CH₃ on C (20%)", "modes": 3, "harmonic_per_cm": {"r²SCAN+rVV10": 1112, "rev-vdW-DF2": 1078, "PBEsol": 1067}, "range_per_cm": [1098, 1120]}, {"assignment": "rock of CH₃ on C", "at": "C113", "share_percent": 38, "mixed_with": "rock of CH₃ on N (29%)", "modes": 1, "harmonic_per_cm": {"r²SCAN+rVV10": 1076, "rev-vdW-DF2": 1046, "PBEsol": 1034}, "normal_intensity_km_per_mol": {"r²SCAN+rVV10": 0.1, "rev-vdW-DF2": 0.2, "PBEsol": 0.5}}, {"assignment": "bend of OH on Si", "at": "O97", "share_percent": 56, "mixed_with": "Si–O stretch of OH on Si (16%)", "modes": 1, "harmonic_per_cm": {"r²SCAN+rVV10": 1067, "rev-vdW-DF2": 1044, "PBEsol": 1062}, "normal_intensity_km_per_mol": {"r²SCAN+rVV10": 1.3, "rev-vdW-DF2": 4.3, "PBEsol": 4.4}}, {"assignment": "C–C stretch of CH₃ on C", "at": "C101 C113", "share_percent": 42, "mixed_with": "N–C stretch of CH₃ on N (16%)", "modes": 2, "harmonic_per_cm": {"r²SCAN+rVV10": 1066, "rev-vdW-DF2": 1039, "PBEsol": 1048}, "range_per_cm": [1055, 1072], "in_plane_intensity_km_per_mol": {"PBEsol": 2.0}, "bond_Å": {"r²SCAN+rVV10": 1.52, "rev-vdW-DF2": 1.525, "PBEsol": 1.517}, "force_constant_eV_per_Å2": 18.7}, {"assignment": "antisymmetric Si–O stretch of OH on Si", "at": "O93", "share_percent": 32, "mixed_with": "Si–O stretch of O on Hf and Si (24%)", "modes": 2, "harmonic_per_cm": {"r²SCAN+rVV10": 1025, "rev-vdW-DF2": 999, "PBEsol": 1012}, "range_per_cm": [1019, 1028], "harmonic_with_D_per_cm": 1017, "bond_Å": {"r²SCAN+rVV10": 1.607, "rev-vdW-DF2": 1.62, "PBEsol": 1.615}, "force_constant_eV_per_Å2": 29.7}, {"assignment": "Si–O stretch of OH on Si", "at": "O97", "share_percent": 31, "modes": 2, "harmonic_per_cm": {"r²SCAN+rVV10": 990, "rev-vdW-DF2": 963, "PBEsol": 976}, "range_per_cm": [985, 999], "by_field_per_cm": {"normal": 999, "in_plane": 989}, "bond_Å": {"r²SCAN+rVV10": 1.6, "rev-vdW-DF2": 1.611, "PBEsol": 1.605}, "force_constant_eV_per_Å2": 31.1}, {"assignment": "Si–O stretch of O on Hf and Si", "at": "O92 O99", "share_percent": 75, "modes": 1, "harmonic_per_cm": {"r²SCAN+rVV10": 963, "rev-vdW-DF2": 928, "PBEsol": 934}, "harmonic_with_D_per_cm": 969, "normal_intensity_km_per_mol": {"r²SCAN+rVV10": 1.5, "rev-vdW-DF2": 1.1, "PBEsol": 4.3}, "bond_Å": {"r²SCAN+rVV10": 1.611, "rev-vdW-DF2": 1.624, "PBEsol": 1.623}, "force_constant_eV_per_Å2": 26.2}, {"assignment": "symmetric Si–O stretch of OH on Si", "at": "O93 O95", "share_percent": 65, "modes": 1, "harmonic_per_cm": {"r²SCAN+rVV10": 907, "PBEsol": 878}, "bond_Å": {"r²SCAN+rVV10": 1.621, "rev-vdW-DF2": 1.634, "PBEsol": 1.631}, "force_constant_eV_per_Å2": 27.2}, {"assignment": "C–C stretch of CH₃ on C", "at": "C101", "share_percent": 29, "mixed_with": "N–C stretch of CH₂ on C and N (22%)", "modes": 1, "harmonic_per_cm": {"r²SCAN+rVV10": 899, "rev-vdW-DF2": 874, "PBEsol": 884}, "harmonic_with_D_per_cm": 742, "normal_intensity_km_per_mol": {"r²SCAN+rVV10": 0.6, "rev-vdW-DF2": 0.2, "PBEsol": 0.0}, "bond_Å": {"r²SCAN+rVV10": 1.524, "rev-vdW-DF2": 1.53, "PBEsol": 1.522}, "force_constant_eV_per_Å2": 17.7}, {"assignment": "bend of OH on Si", "at": "O93", "share_percent": 53, "mixed_with": "antisymmetric Si–O stretch of OH on Si (34%)", "modes": 1, "harmonic_per_cm": {"r²SCAN+rVV10": 890, "PBEsol": 896}, "harmonic_with_D_per_cm": 671, "normal_intensity_km_per_mol": {"r²SCAN+rVV10": 0.2, "PBEsol": 5.0}}, {"assignment": "rock of CH₃ on C", "at": "C113", "share_percent": 27, "mixed_with": "N–C stretch of CH₂ on C and N (24%); C–C stretch of CH₃ on C (15%)", "modes": 1, "harmonic_per_cm": {"r²SCAN+rVV10": 885, "rev-vdW-DF2": 864, "PBEsol": 863}, "harmonic_with_D_per_cm": 719}, {"assignment": "rock of CH₂ on C and N", "at": "C102 C114", "share_percent": 45, "mixed_with": "rock of CH₃ on C (44%)", "modes": 2, "harmonic_per_cm": {"r²SCAN+rVV10": 808, "rev-vdW-DF2": 782, "PBEsol": 769}, "range_per_cm": [807, 816], "harmonic_with_D_per_cm": 595, "normal_intensity_km_per_mol": {"r²SCAN+rVV10": 0.2, "rev-vdW-DF2": 0.2, "PBEsol": 0.1}}, {"assignment": "torsion of OH on Si", "at": "O97", "share_percent": 47, "mixed_with": "motion of the slab's own bonds (26%); skeletal bend at Si on four O (20%)", "coupling_percent": 7, "modes": 1, "harmonic_per_cm": {"r²SCAN+rVV10": 764, "rev-vdW-DF2": 760, "PBEsol": 811}}, {"assignment": "Hf–N stretch of N on two C and Hf", "at": "N103", "share_percent": 33, "mixed_with": "rock of CH₃ on C (16%)", "modes": 1, "harmonic_per_cm": {"r²SCAN+rVV10": 582, "rev-vdW-DF2": 565, "PBEsol": 569}, "harmonic_with_D_per_cm": 506, "normal_intensity_km_per_mol": {"r²SCAN+rVV10": 0.0, "rev-vdW-DF2": 0.0, "PBEsol": 0.3}, "bond_Å": {"r²SCAN+rVV10": 1.985, "rev-vdW-DF2": 1.995, "PBEsol": 1.982}, "force_constant_eV_per_Å2": 21.7}, {"assignment": "Hf–N stretch of N on two C and Hf", "at": "N115", "share_percent": 36, "mixed_with": "N–C stretch of CH₃ on N (16%)", "modes": 1, "harmonic_per_cm": {"r²SCAN+rVV10": 540, "rev-vdW-DF2": 525, "PBEsol": 528}, "harmonic_with_D_per_cm": 486, "in_plane_intensity_km_per_mol": {"PBEsol": 0.1}, "bond_Å": {"r²SCAN+rVV10": 2.016, "rev-vdW-DF2": 2.027, "PBEsol": 2.02}, "force_constant_eV_per_Å2": 19.2}, {"assignment": "skeletal bend at N on two C and Hf", "at": "N103", "share_percent": 40, "mixed_with": "skeletal bend at Hf on two N and two O (28%)", "modes": 1, "harmonic_per_cm": {"r²SCAN+rVV10": 445, "rev-vdW-DF2": 432, "PBEsol": 422}, "harmonic_with_D_per_cm": 399}], "strongest_left_out_for_their_coupling": ["torsion of OH on Si", "skeletal bend at Hf on two N and two O", "torsion of CH₃ on C", "skeletal bend at Si on four O", "rock of CH₃ on C", "Hf–O stretch of O on Hf and Si"], "agreement": "rev-vdW-DF2's wavenumbers lie a mean 2.8% below r²SCAN+rVV10's, and it agrees on the order of 156 of 156 pairs of bands 20 to 200 cm⁻¹ apart. PBEsol's wavenumbers lie a mean 2.8% below r²SCAN+rVV10's, and it agrees on the order of 170 of 173 pairs of bands 20 to 200 cm⁻¹ apart."}, "after_the_step": {"moving_atoms": "HfSi₄C₃H₁₀NO₅", "modes_given": "35 of 72", "bands": [{"assignment": "O–H stretch of hydrogen-bonded OH on Si", "at": "O93", "modes": 1, "harmonic_per_cm": {"r²SCAN+rVV10": 3586, "rev-vdW-DF2": 3409, "PBEsol": 3378}, "with_anharmonicity_per_cm": 3365, "harmonic_with_D_per_cm": 2616, "bond_Å": {"r²SCAN+rVV10": 0.973, "rev-vdW-DF2": 0.986, "PBEsol": 0.989}, "force_constant_eV_per_Å2": 44.8, "hydrogen_bond": "1.94 Å from H to O"}, {"assignment": "O–H stretch of hydrogen-bonded OH on Hf and Si", "at": "O95", "modes": 1, "harmonic_per_cm": {"r²SCAN+rVV10": 3569, "rev-vdW-DF2": 3431, "PBEsol": 3323}, "with_anharmonicity_per_cm": 3360, "harmonic_with_D_per_cm": 2598, "bond_Å": {"r²SCAN+rVV10": 0.974, "rev-vdW-DF2": 0.986, "PBEsol": 0.994}, "force_constant_eV_per_Å2": 42.9, "hydrogen_bond": "1.88 Å from H to O"}, {"assignment": "antisymmetric C–H stretch of CH₃ on C", "at": "C113", "modes": 2, "harmonic_per_cm": {"r²SCAN+rVV10": 3105, "rev-vdW-DF2": 3017, "PBEsol": 3036}, "range_per_cm": [3102, 3107], "with_anharmonicity_per_cm": 2977, "harmonic_with_D_per_cm": 2300, "normal_intensity_km_per_mol": {"r²SCAN+rVV10": 22, "rev-vdW-DF2": 20, "PBEsol": 13}, "in_plane_intensity_km_per_mol": {"PBEsol": 22}, "bond_Å": {"r²SCAN+rVV10": 1.092, "rev-vdW-DF2": 1.101, "PBEsol": 1.103}, "force_constant_eV_per_Å2": 30.0}, {"assignment": "antisymmetric C–H stretch of CH₃ on N", "at": "C116", "modes": 1, "harmonic_per_cm": {"r²SCAN+rVV10": 3093, "rev-vdW-DF2": 3012, "PBEsol": 3026}, "with_anharmonicity_per_cm": 2959, "harmonic_with_D_per_cm": 2290, "normal_intensity_km_per_mol": {"r²SCAN+rVV10": 5.4, "rev-vdW-DF2": 3.9, "PBEsol": 3.3}, "in_plane_intensity_km_per_mol": {"PBEsol": 5.5}, "bond_Å": {"r²SCAN+rVV10": 1.092, "rev-vdW-DF2": 1.101, "PBEsol": 1.103}, "force_constant_eV_per_Å2": 29.9}, {"assignment": "antisymmetric C–H stretch of CH₂ on C and N", "at": "C114", "modes": 1, "harmonic_per_cm": {"r²SCAN+rVV10": 3030, "rev-vdW-DF2": 2947, "PBEsol": 2956}, "with_anharmonicity_per_cm": 2895, "harmonic_with_D_per_cm": 2244, "normal_intensity_km_per_mol": {"r²SCAN+rVV10": 12, "rev-vdW-DF2": 14, "PBEsol": 14}, "in_plane_intensity_km_per_mol": {"PBEsol": 16}, "bond_Å": {"r²SCAN+rVV10": 1.097, "rev-vdW-DF2": 1.106, "PBEsol": 1.108}, "force_constant_eV_per_Å2": 28.6}, {"assignment": "antisymmetric C–H stretch of CH₃ on N", "at": "C116", "share_percent": 74, "mixed_with": "symmetric C–H stretch of CH₃ on C (16%)", "modes": 1, "harmonic_per_cm": {"r²SCAN+rVV10": 3029, "rev-vdW-DF2": 2945, "PBEsol": 2954}, "with_anharmonicity_per_cm": 2895, "harmonic_with_D_per_cm": 2242, "normal_intensity_km_per_mol": {"r²SCAN+rVV10": 0.5, "rev-vdW-DF2": 0.1, "PBEsol": 0.4}, "in_plane_intensity_km_per_mol": {"PBEsol": 13}, "bond_Å": {"r²SCAN+rVV10": 1.097, "rev-vdW-DF2": 1.106, "PBEsol": 1.108}, "force_constant_eV_per_Å2": 28.4}, {"assignment": "symmetric C–H stretch of CH₃ on C", "at": "C113", "share_percent": 78, "mixed_with": "antisymmetric C–H stretch of CH₃ on N (21%)", "modes": 1, "harmonic_per_cm": {"r²SCAN+rVV10": 3023, "rev-vdW-DF2": 2939, "PBEsol": 2951}, "with_anharmonicity_per_cm": 2894, "harmonic_with_D_per_cm": 2173, "normal_intensity_km_per_mol": {"r²SCAN+rVV10": 4.0, "rev-vdW-DF2": 0.1, "PBEsol": 0.2}, "in_plane_intensity_km_per_mol": {"PBEsol": 9.7}, "bond_Å": {"r²SCAN+rVV10": 1.092, "rev-vdW-DF2": 1.101, "PBEsol": 1.103}, "force_constant_eV_per_Å2": 30.0}, {"assignment": "symmetric C–H stretch of CH₃ on N", "at": "C116", "modes": 1, "harmonic_per_cm": {"r²SCAN+rVV10": 2974, "rev-vdW-DF2": 2892, "PBEsol": 2898}, "with_anharmonicity_per_cm": 2839, "harmonic_with_D_per_cm": 2135, "normal_intensity_km_per_mol": {"r²SCAN+rVV10": 50, "rev-vdW-DF2": 49, "PBEsol": 40}, "in_plane_intensity_km_per_mol": {"PBEsol": 27}, "bond_Å": {"r²SCAN+rVV10": 1.097, "rev-vdW-DF2": 1.106, "PBEsol": 1.108}, "force_constant_eV_per_Å2": 28.4}, {"assignment": "symmetric C–H stretch of CH₂ on C and N", "at": "C114", "modes": 1, "harmonic_per_cm": {"r²SCAN+rVV10": 2968, "rev-vdW-DF2": 2884, "PBEsol": 2891}, "with_anharmonicity_per_cm": 2832, "harmonic_with_D_per_cm": 2162, "normal_intensity_km_per_mol": {"r²SCAN+rVV10": 12, "rev-vdW-DF2": 14, "PBEsol": 18}, "in_plane_intensity_km_per_mol": {"PBEsol": 34}, "bond_Å": {"r²SCAN+rVV10": 1.1, "rev-vdW-DF2": 1.109, "PBEsol": 1.111}, "force_constant_eV_per_Å2": 27.8}, {"assignment": "antisymmetric deformation of CH₃ on N", "at": "C116", "share_percent": 72, "modes": 2, "harmonic_per_cm": {"r²SCAN+rVV10": 1491, "rev-vdW-DF2": 1445, "PBEsol": 1423}, "range_per_cm": [1470, 1501], "harmonic_with_D_per_cm": 1070, "normal_intensity_km_per_mol": {"r²SCAN+rVV10": 2.2, "rev-vdW-DF2": 2.0, "PBEsol": 2.8}, "in_plane_intensity_km_per_mol": {"PBEsol": 18}}, {"assignment": "antisymmetric deformation of CH₃ on C", "at": "C113", "share_percent": 54, "mixed_with": "scissor of CH₂ on C and N (24%)", "modes": 3, "harmonic_per_cm": {"r²SCAN+rVV10": 1484, "rev-vdW-DF2": 1439, "PBEsol": 1416}, "range_per_cm": [1474, 1496], "harmonic_with_D_per_cm": 1067, "normal_intensity_km_per_mol": {"r²SCAN+rVV10": 5.0, "rev-vdW-DF2": 4.4, "PBEsol": 5.7}, "in_plane_intensity_km_per_mol": {"PBEsol": 11}}, {"assignment": "umbrella of CH₃ on N", "at": "C116", "modes": 1, "harmonic_per_cm": {"r²SCAN+rVV10": 1441, "rev-vdW-DF2": 1401, "PBEsol": 1376}, "normal_intensity_km_per_mol": {"r²SCAN+rVV10": 2.4, "rev-vdW-DF2": 2.2, "PBEsol": 1.8}, "in_plane_intensity_km_per_mol": {"PBEsol": 0.5}}, {"assignment": "umbrella of CH₃ on C", "at": "C113", "share_percent": 72, "mixed_with": "wag of CH₂ on C and N (17%)", "modes": 1, "harmonic_per_cm": {"r²SCAN+rVV10": 1390, "rev-vdW-DF2": 1353, "PBEsol": 1331}, "normal_intensity_km_per_mol": {"r²SCAN+rVV10": 7.9, "rev-vdW-DF2": 3.8, "PBEsol": 12}, "in_plane_intensity_km_per_mol": {"PBEsol": 10}}, {"assignment": "wag of CH₂ on C and N", "at": "C114", "share_percent": 44, "mixed_with": "umbrella of CH₃ on C (24%); twist of CH₂ on C and N (16%)", "modes": 1, "harmonic_per_cm": {"r²SCAN+rVV10": 1377, "rev-vdW-DF2": 1338, "PBEsol": 1318}, "normal_intensity_km_per_mol": {"r²SCAN+rVV10": 9.6, "rev-vdW-DF2": 13, "PBEsol": 7.7}, "in_plane_intensity_km_per_mol": {"PBEsol": 1.6}}, {"assignment": "twist of CH₂ on C and N", "at": "C114", "share_percent": 41, "mixed_with": "wag of CH₂ on C and N (30%)", "modes": 1, "harmonic_per_cm": {"r²SCAN+rVV10": 1339, "rev-vdW-DF2": 1296, "PBEsol": 1283}, "normal_intensity_km_per_mol": {"r²SCAN+rVV10": 0.7, "rev-vdW-DF2": 1.5, "PBEsol": 0.9}, "in_plane_intensity_km_per_mol": {"PBEsol": 10}}, {"assignment": "rock of CH₃ on C", "at": "C113", "share_percent": 25, "mixed_with": "rock of CH₃ on N (25%); rock of CH₂ on C and N (17%)", "modes": 1, "harmonic_per_cm": {"r²SCAN+rVV10": 1238, "rev-vdW-DF2": 1200, "PBEsol": 1189}, "normal_intensity_km_per_mol": {"r²SCAN+rVV10": 14, "rev-vdW-DF2": 13, "PBEsol": 13}, "in_plane_intensity_km_per_mol": {"PBEsol": 5.5}}, {"assignment": "N–C stretch of CH₃ on N", "at": "C116", "share_percent": 33, "mixed_with": "N–C stretch of CH₂ on C and N (33%)", "modes": 1, "harmonic_per_cm": {"r²SCAN+rVV10": 1168, "rev-vdW-DF2": 1140, "PBEsol": 1162}, "normal_intensity_km_per_mol": {"r²SCAN+rVV10": 0.1, "rev-vdW-DF2": 0.1, "PBEsol": 0.8}, "bond_Å": {"r²SCAN+rVV10": 1.452, "rev-vdW-DF2": 1.458, "PBEsol": 1.449}, "force_constant_eV_per_Å2": 20.2}, {"assignment": "rock of CH₃ on N", "at": "C116", "share_percent": 73, "modes": 1, "harmonic_per_cm": {"r²SCAN+rVV10": 1131, "rev-vdW-DF2": 1094, "PBEsol": 1082}, "normal_intensity_km_per_mol": {"r²SCAN+rVV10": 0.2, "rev-vdW-DF2": 0.2, "PBEsol": 0.0}}, {"assignment": "rock of CH₃ on C", "at": "C113", "share_percent": 33, "mixed_with": "rock of CH₃ on N (26%)", "modes": 1, "harmonic_per_cm": {"r²SCAN+rVV10": 1104, "rev-vdW-DF2": 1068, "PBEsol": 1056}, "normal_intensity_km_per_mol": {"r²SCAN+rVV10": 0.9, "rev-vdW-DF2": 1.9, "PBEsol": 40}}, {"assignment": "Si–O stretch of O on Hf and Si", "at": "O97", "share_percent": 33, "mixed_with": "C–C stretch of CH₃ on C (16%)", "modes": 2, "harmonic_per_cm": {"r²SCAN+rVV10": 1080, "rev-vdW-DF2": 1050, "PBEsol": 1053}, "range_per_cm": [1076, 1085], "bond_Å": {"r²SCAN+rVV10": 1.598, "rev-vdW-DF2": 1.61, "PBEsol": 1.609}, "force_constant_eV_per_Å2": 29.4}, {"assignment": "Si–O stretch of OH on Si", "at": "O93", "share_percent": 70, "modes": 1, "harmonic_per_cm": {"r²SCAN+rVV10": 1027, "rev-vdW-DF2": 1008, "PBEsol": 1016}, "harmonic_with_D_per_cm": 999, "bond_Å": {"r²SCAN+rVV10": 1.598, "rev-vdW-DF2": 1.61, "PBEsol": 1.606}, "force_constant_eV_per_Å2": 31.2}, {"assignment": "C–C stretch of CH₃ on C", "at": "C113", "share_percent": 22, "mixed_with": "N–C stretch of CH₃ on N (18%); N–C stretch of CH₂ on C and N (15%)", "modes": 1, "harmonic_per_cm": {"r²SCAN+rVV10": 1014, "rev-vdW-DF2": 987, "PBEsol": 998}, "bond_Å": {"r²SCAN+rVV10": 1.522, "rev-vdW-DF2": 1.528, "PBEsol": 1.521}, "force_constant_eV_per_Å2": 18.0}, {"assignment": "Si–O stretch of O on Hf and Si", "at": "O92 O97 O99", "share_percent": 62, "modes": 3, "harmonic_per_cm": {"r²SCAN+rVV10": 965, "rev-vdW-DF2": 936, "PBEsol": 932}, "range_per_cm": [946, 995], "by_field_per_cm": {"normal": 984, "in_plane": 964}, "harmonic_with_D_per_cm": 904, "bond_Å": {"r²SCAN+rVV10": 1.608, "rev-vdW-DF2": 1.62, "PBEsol": 1.619}, "force_constant_eV_per_Å2": 27.2}, {"assignment": "bend of OH on Si", "at": "O93", "share_percent": 51, "mixed_with": "Si–O stretch of OH on Si (19%)", "modes": 1, "harmonic_per_cm": {"r²SCAN+rVV10": 906, "rev-vdW-DF2": 902, "PBEsol": 902}}, {"assignment": "C–C stretch of CH₃ on C", "at": "C113", "share_percent": 28, "mixed_with": "N–C stretch of CH₂ on C and N (26%)", "modes": 1, "harmonic_per_cm": {"r²SCAN+rVV10": 897, "rev-vdW-DF2": 873, "PBEsol": 879}, "harmonic_with_D_per_cm": 743, "in_plane_intensity_km_per_mol": {"PBEsol": 0.7}, "bond_Å": {"r²SCAN+rVV10": 1.522, "rev-vdW-DF2": 1.528, "PBEsol": 1.521}, "force_constant_eV_per_Å2": 18.0}, {"assignment": "Si–O stretch of OH on Hf and Si", "at": "O95", "modes": 1, "harmonic_per_cm": {"r²SCAN+rVV10": 862, "rev-vdW-DF2": 834, "PBEsol": 842}, "harmonic_with_D_per_cm": 869, "bond_Å": {"r²SCAN+rVV10": 1.656, "rev-vdW-DF2": 1.67, "PBEsol": 1.665}, "force_constant_eV_per_Å2": 20.7}, {"assignment": "rock of CH₂ on C and N", "at": "C114", "share_percent": 47, "mixed_with": "rock of CH₃ on C (43%)", "modes": 1, "harmonic_per_cm": {"r²SCAN+rVV10": 794, "rev-vdW-DF2": 769, "PBEsol": 758}, "harmonic_with_D_per_cm": 590, "in_plane_intensity_km_per_mol": {"PBEsol": 1.6}}, {"assignment": "skeletal bend at N on two C and Hf", "at": "N115", "share_percent": 43, "mixed_with": "skeletal bend at Hf on N and four O (25%)", "modes": 1, "harmonic_per_cm": {"r²SCAN+rVV10": 431, "rev-vdW-DF2": 416, "PBEsol": 411}, "harmonic_with_D_per_cm": 385, "normal_intensity_km_per_mol": {"r²SCAN+rVV10": 1.0, "rev-vdW-DF2": 1.1, "PBEsol": 0.9}}], "strongest_left_out_for_their_coupling": ["bend of OH on Hf and Si", "Hf–N stretch of N on two C and Hf", "Hf–O stretch of OH on Hf and Si", "torsion of OH on Si", "skeletal bend at Hf on N and four O", "skeletal bend at Si on four O"], "agreement": "rev-vdW-DF2's wavenumbers lie a mean 2.9% below r²SCAN+rVV10's, and it agrees on the order of 74 of 74 pairs of bands 20 to 200 cm⁻¹ apart. PBEsol's wavenumbers lie a mean 3.3% below r²SCAN+rVV10's, and it agrees on the order of 74 of 74 pairs of bands 20 to 200 cm⁻¹ apart."}, "difference_spectrum": {"about": "r²SCAN+rVV10's harmonic spectrum of the moving groups alone, after the step less before, for a field along the normal, with Gaussian lines 20 cm⁻¹ wide at half height. These are its largest peaks above 1040 cm⁻¹ that come from the bands given, each as the km/mol of one line of the same height. A band that only shifts makes a loss beside a gain, though one of the two can be too low or too weak to be listed. Gases aren't included. Nor are any groups that were held, whose intensities can change by as much or more, as an adsorbate screens or turns them.", "peaks": [{"per_cm": 3602, "mostly": "O–H stretch of hydrogen-bonded OH on Si"}, {"per_cm": 3571, "mostly": "O–H stretch of hydrogen-bonded OH on Hf and Si"}, {"per_cm": 3102, "gain": 14, "mostly": "antisymmetric C–H stretch of CH₃ on C"}, {"per_cm": 3036, "loss": 7.5, "mostly": "antisymmetric C–H stretch of CH₃ on N"}, {"per_cm": 2996, "loss": 13, "mostly": "symmetric C–H stretch of CH₃ on C"}, {"per_cm": 2974, "gain": 36, "mostly": "symmetric C–H stretch of CH₃ on N"}, {"per_cm": 2948, "mostly": "symmetric C–H stretch of CH₃ on N"}, {"per_cm": 1463, "loss": 4.8, "mostly": "antisymmetric deformation of CH₃ on N"}, {"per_cm": 1380, "mostly": "wag of CH₂ on C and N"}, {"per_cm": 1233, "loss": 26, "mostly": "rock of CH₃ on N"}, {"per_cm": 1132, "mostly": "bend of OH on Si"}, {"per_cm": 1081, "mostly": "Si–O stretch of O on Hf and Si"}], "held_groups": "By PBEsol's forces in fields of ±0.1 V/Å, and with each bond as a local mode, the held bonds' stretches' summed normal intensity goes from 0 to 0 km/mol for 1 O–H."}, "run_times": ["r²SCAN+rVV10 relaxation in VASP, after a rough warm-up in PBEsol, 2 runs (111 to 124 atoms): 1,136 to 1,783 s each on 32 vCPUs (AMD EPYC).", "r²SCAN+rVV10 force constants and dipole derivatives by finite differences in VASP, after a rough warm-up in PBEsol, 23 runs (111 to 124 atoms): 1,444 to 7,236 s each on 32 vCPUs (AMD EPYC, Intel Xeon).", "rev-vdW-DF2 relaxation in VASP, after a rough warm-up in PBEsol, 2 runs (111 to 124 atoms): 1,793 to 2,231 s each on 16 vCPUs (Intel Xeon).", "rev-vdW-DF2 force constants and dipole derivatives by finite differences in VASP, after a rough warm-up in PBEsol, 17 runs (111 to 124 atoms): 1,183 to 8,870 s each on 16 vCPUs (AMD EPYC, Intel Xeon).", "PBEsol relaxation in VASP, after a rough warm-up in PBEsol, 2 runs (111 to 124 atoms): 601 to 1,344 s each on 16 vCPUs (AMD EPYC).", "PBEsol force constants and dipole derivatives by finite differences in VASP, after a rough warm-up in PBEsol, 17 runs (111 to 124 atoms): 642 to 4,447 s each on 16 vCPUs (AMD EPYC, Intel Xeon).", "PBEsol Born charges by perturbation theory in VASP, after a rough warm-up in PBEsol, 2 runs (111 to 124 atoms): 6,620 to 8,664 s each on 16 vCPUs (AMD EPYC).", "PBEsol forces in two fields along the normal in VASP, after a rough warm-up in PBEsol, 2 runs (111 to 124 atoms): 270 to 344 s each on 16 vCPUs (AMD EPYC)."]}